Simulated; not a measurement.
{"formula": "Al2Se3", "space_group": "P2_1/c", "property": "refractive index and optical absorption", "method": {"name": "r²SCAN+rVV10 by independent particles, moved to HSE06's gap, without excitons, local fields, phonons or spin–orbit coupling", "program": "dft", "known_error": "In our tests on 54 crystals with direct gaps over 1.2 eV, it missed the refractive index measured below the gap by 3% on average, while Abbe numbers were about a quarter too high, and absorption near the edge was often only half the measured."}, "notes": ["Local fields would lower the index and the absorption most for light polarised perpendicular to its layers. In our tests on four layered semiconductors, that index less the one within the layers was 0.2 to 0.6 too high, so a large birefringence may be half the real one, and a small one many times too small or of the wrong sign.", "The onsets share the error of HSE06's gap. In our tests on 150 semiconductors to which it gave 1 to 4 eV, HSE06 missed the measured gap by 0.3 eV on average, and was up to about 1 eV too narrow in ionic ones.", "The remaining notes are on the crystal's structure and ground state.", "The gap in r²SCAN+rVV10 is typically 20 to 30% too narrow, by our tests."], "caution": "The crystal's structure or ground state is in some doubt; see the notes after the results.", "structure": {"cell": {"a": 6.651, "b": 11.991, "c": 13.11, "beta": 90.26}, "sites": [["Al", "4e", 0.0688, 0.0707, 0.3181], ["Al", "4e", 0.0831, 0.747, 0.812], ["Al", "4e", 0.4197, 0.0916, 0.6958], ["Al", "4e", 0.4298, 0.0927, 0.1725], ["Se", "4e", 0.0749, 0.0813, 0.1306], ["Se", "4e", 0.0811, 0.7387, 0.1355], ["Se", "4e", 0.0919, 0.0918, 0.6093], ["Se", "4e", 0.4131, 0.7414, 0.8951], ["Se", "4e", 0.4165, 0.075, 0.8724], ["Se", "4e", 0.4234, 0.0809, 0.3602]], "relaxed_in": "r²SCAN+rVV10", "starting_structure": "a guess, made by putting other elements into another crystal's structure, and relaxing or resizing it with learned potentials"}, "values": {"refractive_index_at_long_wavelengths": 2.29, "electronic_permittivity": 5.25, "refractive_index_at_589_nm": 2.4, "refractive_index_at_589_nm_by_polarisation": {"nearly perpendicular to the ab plane": 2.37, "along b": 2.4, "at 9° from a": 2.42}, "birefringence_at_long_wavelengths": 0.038, "birefringence_at_589_nm": 0.055, "abbe_number": 17, "onset_of_direct_absorption_at_1_per_μm_eV": 3.64, "onset_above_band_gap_eV": 0.17, "onset_of_direct_absorption_at_10_per_μm_eV": 4.01, "direct_absorption_at_589_nm_per_μm": 0, "efficiency_of_an_ideal_solar_cell_0.5_μm_thick_by_direct_absorption_percent": 0.8}, "ground_state": {"method": "r²SCAN+rVV10", "program": "dft", "energy_above_hull_meV_per_atom": 18, "magnetic_order": "none"}, "notes_on_the_results": {"notes": ["Every transition is moved up by 0.43 eV, which makes the least direct gap 3.47 eV, as in HSE06. That is also its band gap.", "The transition across r²SCAN+rVV10's least direct gap, at Γ, is forbidden or nearly so: its Kane energy 2|p|²/m is under 0.01 eV. The first transition at that point whose mean Kane energy is 1 eV or more lies 0.06 eV higher.", "Some polarisation reaches 1 per μm at 3.55 eV, and at 3.89 eV all of them do, a spread of 0.34 eV. The first polarisation lies along a and the last nearly perpendicular to the ab plane, 82° apart.", "Up to 10 eV, the mean ε₂, smoothed by 0.1 eV, has a peak of 11 at 6.5 eV.", "The remaining notes are on the crystal's structure and ground state.", "The crystal lies 18 meV per atom above another structure of this formula, one built by analogy with a form of GaCrSe₃, in space group Pnma.", "Another structure of this formula, a measured one (COD 2310488) in space group Cc, lies 12 meV per atom below the crystal."]}, "run_times": {"this_property": ["HSE06 single point with band energies (40 atoms, 6 k-points, bands at 7 k-points): 1.7 min on 32 vCPUs (Intel Xeon).", "r²SCAN+rVV10 single point with independent-particle optics (40 atoms, 20 k-points, 403 bands, k·p interpolation between the k-points): 57 s on 16 vCPUs (AMD EPYC).", "r²SCAN+rVV10 single point with independent-particle optics (40 atoms, 20 k-points, 1 k-point for the optics, 81 empty bands): 69 s on 16 vCPUs (Intel Xeon).", "Together these used 89 vCPU-minutes."]}}